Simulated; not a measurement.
{"formula": "RuIn3", "space_group": "P4_2/mnm", "property": "sound speeds, the Debye temperature, and rough estimates of the thermal conductivity", "method": {"name": "Christoffel's equation for sound, starting from the crystal as relaxed in PBE+D3", "program": "dft", "run_in": "PBE+D3", "by_quantity": ["Debye temperature, longitudinal speed of sound, transverse speed of sound: PBE+D3, from the elastic constants"], "in_general": "The elastic constants, from strained cells in the ground state's own method, give the speeds and the Debye temperature. Cahill's model gives the conductivity of a glass, and Slack's formula a rough one for the crystal, with no scattering calculated and the anharmonicity guessed from Poisson's ratio. In our test on 51 measured crystals, with r²SCAN's elastic constants, Slack's was typically off by a factor of 2.6, either way. The ground state's own program gives the stresses. Our own scripts fit the elastic constants to them, and apply the published formulas."}, "values": {"longitudinal_sound_speed_of_a_polycrystal_in_km/s": 4.41, "shear_sound_speed_of_a_polycrystal_in_km/s": 2.51, "Debye_mean_of_the_sound_speeds_in_km/s": 2.77, "highest_sound_speed_in_any_direction_in_km/s": 4.65, "lowest_sound_speed_in_any_direction_in_km/s": 2.02, "acoustic_impedance_of_a_polycrystal_in_MRayl": 36.5, "Debye_temperature_from_the_elastic_constants_in_K": 293, "least_lattice_thermal_conductivity_at_300_K_by_Cahill's_model_in_W/(m_K)": 0.62, "lattice_thermal_conductivity_at_300_K_by_Slack's_formula_in_W/(m_K)": 5.5}, "structure": {"cell": {"a": 7.025, "c": 7.254}, "sites": [["Ru", "4f", 0.1542, 0.1542, 0], ["In", "4c", 0, 0.5, 0], ["In", "8j", 0.3442, 0.3442, 0.2617]], "relaxed_in": "PBE+D3", "starting_structure": "a calculated one from the Materials Project"}, "notes_on_the_results": {"notes": ["Sound, from the elastic constants by the DFT code's PBE+D3: in a polycrystal 4.41 km/s lengthwise and 2.51 in shear, from a bulk modulus of 91.5 GPa, a shear modulus of 52.2 GPa and a density of 8.27 g/cm³. Its acoustic impedance is 36.5 MRayl.", "The three waves' speeds in km/s are 4.41, 2.82 and 2.73 along a; 3.74, 2.82 and 2.82 along c. Over all directions they range from 2.02 to 4.65.", "Debye temperature: 293 K, from a mean speed of 2.77 km/s, which is over the single crystal's directions and weights the slowest waves most.", "Cahill's model gives 0.62 W/(m K) at 300 K for the conductivity that its lattice would have as a glass, which is roughly the least that it could have.", "Slack's formula gives 5.5 W/(m K) at 300 K, for 16 atoms in the primitive cell and a Grüneisen parameter of 1.55, which is only guessed from Poisson's ratio, 0.26. No scattering of phonons was calculated."]}, "run_times": {"this_calculation": ["PBE+D3 relaxation in a fixed cell for the elastic constants, 4 runs (16 atoms, 10×10×10 k-mesh): from 2.2 min to 2.7 min (both of those: 4 steps) on 16 vCPUs, summing to 10 min."]}}